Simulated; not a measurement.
{"subject": "Diffusion of one Hf adatom on W(110)", "series": ["Adatoms on W(110), in which the adatom changes", "Hf adatoms on metals' bcc (110) faces, in which the substrate's metal changes"], "substrate": "The cell has W₆₄ and one adatom, in 10.95 × 10.95 Å at 109°, and is 22.2 Å high. It was cut from the bcc crystal (a = 3.162 Å in r²SCAN+rVV10), with close-packed rows along x, and its lowest 32 atoms are held. The clean slab was relaxed in each semilocal method, also from one random shake, which found nothing lower by over 0.02 eV. No other reconstruction was tried, whatever the real face does.", "method": {"r²SCAN+rVV10": "Plane-wave PAW in the DFT code, with a cutoff of 450 eV (the middle of a smooth one), 3 × 3 k-points centred on Γ, Gaussian smearing of 0.15 eV extrapolated to zero, and a dipole correction. Spin is collinear, with a free moment. Each site and saddle is converged to 0.03 eV/Å on DFT's own forces, and each saddle's DFT curvature along its path is negative or nearly zero, unless a doubt says otherwise. Forces had an SCF tolerance of 1e-6 eV an atom, which is looser than the default. Each energy had the default, and the program's search for lower electronic states.", "PBEsol": "Converged in the same way at its own lattice constant (-0.2%), with a cutoff of 420 eV. Its points began at r²SCAN+rVV10's, and it had no search of its own for other sites or paths.", "RPBE": "Converged in the same way at its own lattice constant (+1.1%), with a cutoff of 420 eV. Its points began at r²SCAN+rVV10's, and it had no search of its own for other sites or paths.", "search": "The learned potential PET-MAD-S v1.6.0, corrected to this case's 11 r²SCAN+rVV10 points, proposed the structures. From 6 unlike places it found 1 site and traced 2 paths between sites, and 2 exchanges with one surface atom, of which DFT followed the lowest if it came within about 0.6 eV of the hops. Every energy here is DFT's, but which sites a saddle joins, and the stability of each point in other directions, rest on that corrected potential. An exchange that DFT didn't follow can still end far below the adatom's lowest site.", "left_out": "The energies have no zero-point or thermal part, and no spin–orbit coupling. The cell is neutral, and the surface has no defects but those named."}, "known_errors": ["Against 87 measured barriers on flat faces, mostly of metals, r²SCAN+rVV10's median error is 26% (0.08 eV), more often too high than too low, which misses our mark of 20%. Between cases that share an adatom or a substrate and differ by over 0.1 eV, it has the right order in 169 of 186 pairs, with a mean error of 47% of the mean difference. The measurements have errors too, and those of different laboratories sometimes differ severalfold. On the 67 that all three have, the median errors are 25% in r²SCAN+rVV10, 26% in PBEsol and 19% in RPBE.", "Against 26 measured adsorption energies of metal atoms, nearly all on metals, r²SCAN+rVV10's median error is 26% (0.53 eV; always guessing the measured median gives 15%), and it binds too strongly in 21. That misses our mark of 10%.", "A harder search from other starts, begun on another potential, was made for 24 random cases of this sort. It changed none of 31 barriers by over 0.03 eV, and 2 more had a value in only one of the searches. Rearranged structures are only met by chance, and it met one over 0.1 eV below the usual search's lowest in 1 of those cases. In one its lowest site was 1.6 eV (20%) higher.", "In 15 random cases on flat metals, two more layers with a finer k-mesh and more vacuum changed barriers by a mean of 0.01 eV (2% of their mean size) and at most 0.03 eV, and adsorption energies by a mean of 0.04 eV (1% or less of their mean size) and at most 0.14 eV. In 1 case the larger cell gave no barrier. In one more the two cells' lowest sites were unlike structures, 2.8 eV apart.", "In 11 random cases on flat metals, a wider cell changed barriers by a mean of 0.01 eV (3% of their mean size) and at most 0.07 eV, and adsorption energies by a mean of 0.04 eV (1% of their mean size) and at most 0.11 eV. In one more the two cells' lowest sites were unlike structures, 1.1 eV apart."], "meanings": "An adsorption energy is from the clean slab and the free atom, and is negative where the atom binds. A barrier for hopping is the highest saddle on the lowest route that was found from the adatom's lowest site to a copy of it, less that site's energy. A structure counts as rearranged, and not as a site, if an atom of the slab has left its place, or if the adatom lies over 2 Å below where it would touch the slab from above (by covalent radii).", "energies_eV": {"barrier for hopping, in the easiest direction": {"r²SCAN+rVV10": 0.528, "PBEsol": 0.529, "RPBE": 0.494}, "adsorption energy": {"r²SCAN+rVV10": -6.66, "PBEsol": -6.997, "RPBE": -5.883}}, "agreement_between_methods": ["The barrier for hopping spans 0.035 eV among these 3 methods, or 7% of their mean size.", "The adsorption energy spans 1.114 eV among these 3 methods, or 17% of their mean size.", "They agree on the sign of each energy that more than one of them gives."], "rates_per_second": {"about": "At 25, 100, 250 and 400 °C, for crossing one copy of that saddle from the site that its barrier counts from, by transition-state theory with no tunnelling or recrossing. Every method takes r²SCAN+rVV10's prefactors, which treat the adatom alone, on a held slab, as a quantum harmonic oscillator. The prefactors haven't been checked against measurements, and an error of 0.1 eV in a barrier changes a rate 49-fold at 25 °C and 5.6-fold at 400 °C.", "hopping, in the easiest direction": {"prefactor": "1.3e12, 1.3e12, 1.3e12, 1.3e12 (from vibrations of 1.3, 2.4 and 4.8 THz at the site, and 2.3 and 4.9 THz across the saddle)", "r²SCAN+rVV10": "1.5e3, 9.6e4, 1.1e7, 1.4e8", "PBEsol": "1.5e3, 9.3e4, 1.0e7, 1.4e8", "RPBE": "5.8e3, 2.8e5, 2.3e7, 2.6e8", "fastest_over_slowest": "3.9, 3, 2.2, 1.8"}}, "routes_in_r²SCAN+rVV10": {"barrier for hopping, in the easiest direction": "Routes of this height span the whole plane. On the corrected potential one of them has 1 move, of 2.7 Å, and advances by (2.7, 0.0) Å."}, "sites_and_saddles_in_r²SCAN+rVV10": {"lowest site": {"place": "a long bridge (the lattice's own site)", "nearest_neighbours_A": "2 W at 2.64, 2 W at 2.97", "height_over_the_clean_slab's_outermost_atom_A": 2.07, "most_displaced_atom_of_the_slab": "W, by 0.09 Å", "adatom's_Bader_charge_e": 0.79, "adatom's_Hirshfeld_moment_muB": 0.48, "cell's_moment_muB": 0.86, "change_in_the_work_function_eV": -0.89, "atoms_around_the_adatom_A": "Hf 0.00 0.00 0.00; W -0.94 -1.33 -2.08; W 0.94 1.33 -2.08; W 1.79 -1.27 -1.99; W -1.79 1.27 -1.99; W 0.00 0.00 -4.26"}, "saddle of the hop": {"energy_over_the_lowest_site_eV": 0.528, "place": "a short bridge", "nearest_neighbours_A": "2 W at 2.58", "height_over_the_clean_slab's_outermost_atom_A": 2.1, "most_displaced_atom_of_the_slab": "W, by 0.10 Å", "adatom's_Bader_charge_e": 0.81, "adatom's_Hirshfeld_moment_muB": 0.0, "change_in_the_work_function_eV": -0.85, "adatom's_rough_share_of_the_motion_along_the_path": 0.97, "atoms_around_the_adatom_A": "Hf 0.00 0.00 0.00; W -0.43 1.38 -2.14; W 0.43 -1.38 -2.14; W -2.26 -1.27 -2.05; W 2.26 1.27 -2.05; W -3.17 1.29 -2.06; W 3.17 -1.29 -2.06"}}, "clean_surface": {"work_function_eV": {"r²SCAN+rVV10": 4.98, "PBEsol": 4.91, "RPBE": 4.67}, "top_layer's_d_band_centre_from_the_Fermi_level_eV": {"r²SCAN+rVV10": {"W": 0.0}}}, "free_atom": {"moment_muB": {"r²SCAN+rVV10": 2.0, "PBEsol": 2.0, "RPBE": 2.0}}, "run_times": ["r²SCAN+rVV10 relaxation of a bulk metal in the DFT code (1 atoms): 9 s on 8 vCPUs (AMD EPYC).", "r²SCAN+rVV10 relaxation of a clean slab (64 atoms): 432 s on 16 vCPUs (AMD EPYC).", "search for sites and paths on the learned potential PET-MAD-S v1.6.0 (65 atoms): 100 s on 8 vCPUs (Intel Xeon).", "r²SCAN+rVV10 single points that steer the search in the DFT code, 3 runs (65 atoms): 195 to 233 s each on 16 vCPUs (AMD EPYC, Intel Xeon 6975P-C).", "search for sites and paths on the learned potential PET-MAD-S v1.6.0, corrected to the DFT points so far, 3 runs (65 atoms): 105 to 287 s each on 8 vCPUs (AMD EPYC).", "r²SCAN+rVV10 points that settle a minimum, and its search for lower states, in the DFT code (65 atoms): 413 s on 16 vCPUs (AMD EPYC).", "r²SCAN+rVV10 points that settle a saddle, and its search for lower states, in the DFT code (65 atoms): 893 s on 16 vCPUs (AMD EPYC).", "r²SCAN+rVV10 single point of a clean slab, with the search for lower states, in the DFT code (64 atoms): 322 s on 16 vCPUs (AMD EPYC).", "r²SCAN+rVV10 states of a free atom in the DFT code (1 atoms): 61 s on 8 vCPUs (AMD EPYC).", "r²SCAN+rVV10 single points for the adatom's vibrations in the DFT code, 2 runs (65 atoms): 466 to 804 s each on 16 vCPUs (Intel Xeon).", "PBEsol relaxation of a bulk metal in the DFT code (1 atoms): 8 s on 8 vCPUs (AMD EPYC).", "PBEsol relaxation of a clean slab, 2 runs (64 atoms): 22 to 196 s each on 16 vCPUs (AMD EPYC).", "PBEsol single point of a clean slab, with the search for lower states, in the DFT code (64 atoms): 198 s on 16 vCPUs (AMD EPYC).", "PBEsol states of a free atom in the DFT code (1 atoms): 22 s on 8 vCPUs (AMD EPYC).", "PBEsol points that settle a minimum, and its search for lower states, in the DFT code (65 atoms): 312 s on 16 vCPUs (AMD EPYC).", "PBEsol points that settle a saddle, and its search for lower states, in the DFT code (65 atoms): 487 s on 16 vCPUs (Intel Xeon).", "RPBE relaxation of a bulk metal in the DFT code (1 atoms): 7 s on 8 vCPUs (AMD EPYC).", "RPBE relaxation of a clean slab, 2 runs (64 atoms): 18 to 209 s each on 16 vCPUs (AMD EPYC).", "RPBE single point of a clean slab, with the search for lower states, in the DFT code (64 atoms): 231 s on 16 vCPUs (AMD EPYC).", "RPBE states of a free atom in the DFT code (1 atoms): 27 s on 8 vCPUs (AMD EPYC).", "RPBE points that settle a minimum, and its search for lower states, in the DFT code (65 atoms): 1,454 s on 16 vCPUs (Intel Xeon).", "RPBE points that settle a saddle, and its search for lower states, in the DFT code (65 atoms): 523 s on 16 vCPUs (Intel Xeon)."]}